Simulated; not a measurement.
{"formula": "Mn5Si", "space_group": "C2/m", "property": "orbital make-up of the electronic states", "method": {"name": "r²SCAN, with Löwdin's projections of the states", "program": "our DFT code", "known_error": "In our tests on 61 crystals, our DFT code and VASP agreed within 0.05 eV on a centre and 1 point on a share nine times in ten, but another choice of orbitals often changes a share by 10 to 60% of itself, and typically moves a centre by 0.1 eV, or by 0.3 for an early metal's d and 0.7 for a metal's p."}, "notes": ["Our DFT code projects the states on free atoms' orbitals, made orthogonal by Löwdin's method, and our own script averages over energy, so counts and shares are approximate.", "A shell's centre is the mean energy of the middle 80% of its filled states, over all its element's atoms, and its marks are the means around their 10% and 90% points. Its count includes its share of the bonds, so a formally empty shell has one too.", "Energies are from the Fermi level, and states are counted down to −12 eV, or −17 for Si 3p. A shell may have gaps between its marks, so its centre is a mean and needn't be a level. Weight in a distant band can pull a mark far out, and the centre too.", "Densities of states are of both spins, and are converged to about 5%, except beside narrow peaks and in dips. Those at the Fermi level are averaged over about 0.1 eV, so beside a steep edge they take in its tail.", "The rest of the states lies in shells that aren't named, such as most elements' outer s, or in no orbital, as between the atoms. Most metals' empty p shells aren't projected on, so their neighbours' counts and shares take in part of that weight.", "The remaining notes are on the crystal's structure and ground state.", "r²SCAN can give a metal moments that are too large, or that the real one lacks, and can choose the wrong order.", "r²SCAN's large moments on Mn made several metals' volumes over 5% too large in our tests."], "caution": "The crystal's structure or ground state is in some doubt; see the notes after the results.", "values": {"filled_shells": {"Mn 3d": {"electrons_per_atom": 5.8, "centre_eV": -2.79, "lower_mark_eV": -4.6, "upper_mark_eV": -0.8}, "Si 3p": {"electrons_per_atom": 3.4, "centre_eV": -4.3, "lower_mark_eV": -6.5, "upper_mark_eV": -1.3}}, "states_at_the_fermi_level_per_eV_per_atom": 0.53, "mean_states_per_eV_per_atom_in_ranges_from_the_fermi_level": {"−1.5 to 0 eV": 0.77, "−0.3 to 0 eV": 0.68, "0 to 0.3 eV": 0.53, "0 to 1.5 eV": 0.9}, "shares_at_the_fermi_level_percent": {"Mn 3d": 83, "Si 3p": 5, "the rest": 12}, "states_at_the_fermi_level_per_eV_per_atom_of_its_element": {"Mn 3d": 0.53, "Si 3p": 0.16}}, "structure": {"cell": {"a": 8.065, "b": 3.712, "c": 5.218, "beta": 105.76}, "sites": [["Mn", "2a", 0, 0, 0], ["Mn", "4i", 0.3364, 0, 0.173], ["Mn", "4i", 0.3321, 0, 0.6642], ["Si", "2c", 0, 0, 0.5]], "relaxed_in": "r²SCAN", "starting_structure": "a calculated one from the Alexandria database"}, "ground_state": {"method": "r²SCAN", "program": "our DFT code", "energy_above_hull_meV_per_atom": 59, "magnetic_order": "ferrimagnetic"}, "notes_on_the_results": {"notes": ["Within 1.5 eV of the Fermi level the density of states, per eV and atom and averaged over about 0.1 eV, is highest (1.21) at +0.60 eV. Within 1.5 eV of the Fermi level it is lowest (0.52) at +0.05 eV.", "The remaining notes are on the crystal's structure and ground state.", "The crystal's relaxation moved far from the starting structure.", "Another structure of this formula, one from Alexandria in space group Amm2, lies 14 meV per atom below the crystal."]}, "run_times": {"this_property": ["Our DFT code, r²SCAN single point with density of states (6 atoms, 847 k-points, 5,200-point k-mesh for the density of states, spin-polarised): 66 s on 16 vCPUs (AMD EPYC)."]}}